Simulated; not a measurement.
{"material": "amorphous Ta₄₇Ti₃₅La₁₈ oxide", "family": "optical oxide films and glasses", "design": {"base": "Ta", "second": "Ti", "second_percent": 35, "third": "La", "third_percent": 18, "fourth": null, "fourth_percent": 0}, "nominal_atomic_percent": {"La": 5.72, "O": 68.2, "Ta": 14.94, "Ti": 11.13}, "method": "One cell of this glass, which learned potentials quenched from the melt and DFT then relaxed. One cell's values scatter about the glass's. Springs kept the hot anions from pairing. So fast a quench leaves more disorder than a real glass has, and the composition may really crystallise or unmix. VASP then calculated the cells in r²SCAN+rVV10 at one k-point, without spin. A cell counts as relaxed if no force is over 0.15 eV/Å. A learned potential proposes how the ions follow a strain or a field, and directions in which it slides are pinned. That can leave one cell's modulus a fifth too high. The moduli are Voigt's averages, an upper bound. Neighbours are counted within 1.32 times the cation's usual distance to its three nearest anions, and their means are over the cations. The mean bond length averages each kind of bond's median. The formation energy is from the elements' crystals and molecules, whose runs had their own cutoff and k-meshes, with no correction. The electrons' responses are plain r²SCAN's. The spectrum is of independent electrons on a finer mesh, with the empty bands raised by HSE06's shift. Tauc's line is fitted where α is 30,000 to 200,000 per cm, and no gap is given where it ends well below the cells' lowest transitions. The index is at 633 nm, from ε∞ in a finite field, with that spectrum's dispersion.", "check_against_measurements": {"summary": "Against measurements on dense films and bulk glasses of oxides and oxynitrides, this method's mean error, and its root-mean-square error in a change, were: density 1% low and 5% (45 cases); Young's modulus 18% low and 21% (29 cases); index 1% high and 3% (34 cases); dielectric constant κ 3% low and 37% (76 cases); Tauc gap 13% low and 23% (31 cases, and 1 with no value). Over amorphous materials of all sorts, they were 1% high and 2% for 50 bond lengths, and 1% high and 13% for 53 coordination numbers. No formation energy or thermal conductivity was compared.", "properties": {"density": {"bar": "met", "least_change_taken_as_resolved": "12%"}, "Young's modulus": {"bar": "missed, with an error in a change of 21% (23% among films), against a bar of 11% and 64% for predicting no change", "least_change_taken_as_resolved": "26%"}, "refractive index": {"bar": "missed, with an error in a change of 4.1% among films, against a bar of 3.5% and 19% for predicting no change", "least_change_taken_as_resolved": "7%"}, "dielectric constant κ": {"bar": "missed, with an error in a change of 37% (45% among films), against a bar of 15% and 90% for predicting no change", "least_change_taken_as_resolved": "57%"}, "Tauc gap": {"bar": "missed, with an error in a change of 23%, against a bar of 9% and 39% for predicting no change", "least_change_taken_as_resolved": "26%"}, "mean bond length": {"bar": "missed, with an error in a change of 2.7% among films, against a bar of 2% and 22% for predicting no change", "least_change_taken_as_resolved": "4%"}, "mean coordination number": {"bar": "missed, with an error in a change of 13% (15% among films), against a bar of 10% and 69% for predicting no change", "least_change_taken_as_resolved": "17%"}}}, "atoms_in_the_cell": {"La": 5, "O": 67, "Ta": 15, "Ti": 11}, "density_g_per_cm3": 6.175, "youngs_modulus_gpa": 88.954, "mean_coordination": 5.839, "mean_bond_length_angstrom": 2.066, "formation_energy_ev_per_atom": -3.253, "static_dielectric_constant": 21.462, "refractive_index": 2.127, "tauc_gap_ev": 4.185, "bulk_modulus_gpa": 67.189, "shear_modulus_gpa": 34.765, "electronic_dielectric_constant": 4.33, "hse06_gap_between_levels_at_gamma_ev": 4.279, "failures": [], "structure_from_the_learned_potential": {"cubic_cell_side_angstrom": 11.036, "positions_angstrom": {"La": [[6.771, 3.653, 0.32], [4.494, 7.492, 10.114], [1.603, 8.581, 1.809], [8.881, 4.693, 5.618], [2.627, 1.737, 5.027]], "O": [[3.616, 10.719, 5.619], [0.907, 7.863, 4.622], [0.011, 4.97, 4.785], [2.908, 3.507, 8.045], [3.574, 0.309, 9.202], [2.273, 3.863, 1.149], [9.288, 3.357, 1.335], [9.673, 0.597, 7.127], [0.159, 10.513, 9.031], [6.581, 0.859, 4.417], [4.496, 1.451, 7.305], [10.556, 9.208, 3.031], [8.714, 10.13, 10.803], [4.318, 4.793, 2.887], [9.256, 7.098, 4.838], [7.282, 5.313, 1.74], [4.593, 10.216, 1.944], [0.576, 2.508, 9.418], [4.858, 2.835, 5.137], [2.181, 0.044, 1.289], [9.301, 2.783, 4.173], [6.719, 4.796, 4.7], [6.278, 1.848, 1.761], [7.482, 10.262, 2.111], [4.924, 6.871, 4.506], [6.128, 10.836, 6.661], [2.697, 4.512, 5.241], [6.759, 8.115, 10.522], [3.074, 9.223, 10.757], [7.368, 2.481, 6.819], [1.073, 10.403, 5.275], [8.655, 5.939, 7.597], [5.401, 9.516, 8.721], [0.987, 2.184, 3.255], [5.752, 10.887, 10.88], [9.961, 3.201, 7.381], [4.676, 5.309, 0.176], [4.242, 8.575, 6.6], [2.032, 6.459, 0.108], [5.792, 9.568, 4.053], [10.585, 9.043, 6.726], [0.322, 2.073, 0.851], [8.952, 7.839, 1.503], [10.89, 4.969, 10.372], [5.982, 6.831, 8.221], [10.908, 9.406, 0.478], [6.322, 7.725, 2.1], [2.924, 6.364, 8.729], [3.45, 1.846, 11.034], [6.944, 8.135, 6.094], [4.698, 5.407, 6.557], [8.631, 8.655, 8.797], [3.097, 8.855, 3.832], [0.087, 7.626, 9.446], [3.566, 1.755, 2.879], [8.804, 2.701, 9.768], [3.782, 7.45, 1.659], [1.868, 6.119, 2.798], [7.581, 0.46, 8.834], [0.978, 5.083, 7.789], [2.277, 9.796, 7.481], [8.697, 9.976, 4.877], [5.43, 2.998, 9.448], [1.161, 1.556, 6.887], [7.911, 5.818, 10.322], [2.391, 6.911, 6.15], [9.648, 0.52, 2.346]], "Ta": [[10.358, 3.228, 10.712], [0.31, 10.78, 7.145], [4.868, 8.172, 3.086], [1.506, 5.919, 4.614], [2.4, 8.979, 5.603], [3.261, 5.427, 1.382], [2.236, 1.978, 1.621], [4.222, 10.496, 7.54], [10.146, 2.238, 2.688], [4.935, 4.705, 4.688], [9.301, 9.729, 1.621], [3.786, 10.864, 0.132], [6.07, 0.276, 2.629], [10.111, 8.646, 4.885], [7.792, 6.937, 8.818]], "Ti": [[8.577, 1.758, 8.053], [0.654, 3.171, 7.78], [10.204, 9.24, 9.78], [1.063, 6.175, 9.571], [3.946, 2.297, 9.054], [6.959, 10.037, 9.839], [2.876, 5.29, 7.315], [6.002, 1.632, 6.027], [5.424, 7.238, 6.448], [6.998, 9.829, 5.388], [7.534, 6.852, 0.971]]}}, "structure_relaxed_by_dft": {"cubic_cell_side_angstrom": 11.043, "positions_angstrom": {"La": [[6.809, 3.654, 0.29], [4.495, 7.477, 10.125], [1.591, 8.581, 1.779], [8.889, 4.693, 5.625], [2.667, 1.732, 5.053]], "O": [[3.61, 10.704, 5.592], [0.882, 7.861, 4.65], [0.007, 4.971, 4.799], [2.906, 3.52, 8.038], [3.601, 0.29, 9.2], [2.346, 3.828, 1.192], [9.321, 3.343, 1.334], [9.675, 0.61, 7.118], [0.137, 10.52, 9.035], [6.539, 0.952, 4.407], [4.438, 1.447, 7.268], [10.537, 9.196, 3.036], [8.687, 10.142, 10.828], [4.329, 4.829, 2.901], [9.229, 7.114, 4.835], [7.289, 5.303, 1.734], [4.603, 10.157, 1.948], [0.58, 2.475, 9.404], [4.844, 2.884, 5.175], [2.213, 0.006, 1.318], [9.344, 2.763, 4.187], [6.728, 4.824, 4.723], [6.276, 1.844, 1.694], [7.473, 10.32, 2.161], [4.935, 6.916, 4.521], [6.117, 10.872, 6.652], [2.704, 4.545, 5.243], [6.762, 8.074, 10.515], [3.062, 9.213, 10.738], [7.376, 2.5, 6.838], [1.047, 10.401, 5.272], [8.619, 5.941, 7.596], [5.434, 9.523, 8.695], [1.049, 2.162, 3.273], [5.752, 10.842, 10.89], [9.972, 3.202, 7.38], [4.689, 5.305, 0.17], [4.219, 8.586, 6.623], [2.045, 6.451, 0.103], [5.8, 9.608, 4.08], [10.582, 9.05, 6.738], [0.374, 2.079, 0.862], [8.959, 7.847, 1.477], [10.939, 4.953, 10.389], [5.96, 6.828, 8.231], [10.894, 9.45, 0.487], [6.349, 7.732, 2.117], [2.908, 6.389, 8.725], [3.425, 1.8, 11.027], [6.947, 8.156, 6.151], [4.688, 5.434, 6.577], [8.61, 8.679, 8.811], [3.08, 8.83, 3.827], [0.074, 7.632, 9.475], [3.659, 1.662, 2.88], [8.825, 2.689, 9.774], [3.803, 7.45, 1.656], [1.857, 6.126, 2.785], [7.594, 0.451, 8.833], [0.971, 5.096, 7.802], [2.262, 9.838, 7.478], [8.692, 10.01, 4.887], [5.421, 2.941, 9.428], [1.16, 1.559, 6.885], [7.931, 5.804, 10.323], [2.397, 6.928, 6.151], [9.698, 0.517, 2.338]], "Ta": [[10.395, 3.212, 10.719], [0.315, 10.786, 7.146], [4.882, 8.23, 3.065], [1.494, 5.942, 4.607], [2.392, 8.98, 5.594], [3.272, 5.435, 1.392], [2.276, 1.939, 1.65], [4.225, 10.494, 7.533], [10.199, 2.235, 2.695], [4.936, 4.749, 4.703], [9.267, 9.749, 1.64], [3.803, 10.843, 0.119], [6.02, 0.326, 2.644], [10.095, 8.663, 4.89], [7.771, 6.95, 8.831]], "Ti": [[8.596, 1.769, 8.05], [0.661, 3.174, 7.78], [10.195, 9.256, 9.805], [1.07, 6.185, 9.574], [3.921, 2.278, 9.037], [6.979, 10.041, 9.808], [2.863, 5.305, 7.309], [5.999, 1.669, 6.034], [5.41, 7.254, 6.456], [7.002, 9.824, 5.42], [7.542, 6.849, 0.968]]}}, "run_times": ["melt and quench on the learned potential PET-MAD-S 1.6 (with VASP's single points, to correct its pressure), 6 runs (97 to 104 atoms): 7,030 to 12,068 s each on 4 vCPUs (AMD EPYC, Intel Xeon).", "r²SCAN+rVV10 relaxation in VASP, 6 runs (97 to 104 atoms): 519 to 5,368 s each on 16 vCPUs (AMD EPYC, Intel Xeon).", "r²SCAN response to a field in VASP, 4 runs (97 to 104 atoms): 2,402 to 3,969 s each on 16 vCPUs (AMD EPYC).", "r²SCAN+rVV10 force constants in VASP, 4 runs (97 to 104 atoms): 680 to 1,112 s each on 16 vCPUs (AMD EPYC, Intel Xeon).", "r²SCAN+rVV10 elastic constants in VASP, 6 runs (97 to 104 atoms): 1,180 to 3,458 s each on 16 vCPUs (AMD EPYC).", "HSE06 levels in VASP, 4 runs (97 to 104 atoms): 374 to 431 s each on 16 vCPUs (AMD EPYC).", "r²SCAN optical spectrum in VASP, 4 runs (97 to 104 atoms): 831 to 1,549 s each on 16 vCPUs (AMD EPYC, Intel Xeon)."]}